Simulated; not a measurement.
{"formula": "LiCeBi2", "space_group": "P4/nmm", "property": "Bader charges", "method": {"name": "r²SCAN+rVV10, with Bader's analysis of the density", "program": "our DFT code", "known_error": "In our tests on over 100 crystals, our DFT code's and VASP's mean charges of an element differed by 0.01 e in the median, and by about 0.3 e at most, in perchlorates, where our DFT code's match a calculation with all the electrons."}, "notes": ["Sites are numbered by element in the order of the structure's list, and are given only where an element's atoms differ by 0.05 e or more.", "A Bader charge is not an oxidation state: in a salt it's usually smaller, and in an alloy it also counts how the atoms share the space.", "Our own script averages the atoms' charges, and gives any maximum of the density on a bond between two like atoms of a non-metal or metalloid to those atoms.", "Electrons between the atoms, as in an electride, count as an atom's unless the density has a maximum there.", "The values leave out spin–orbit coupling.", "The remaining notes are on the crystal's structure and ground state.", "r²SCAN leaves the 4f electron of trivalent Ce at the Fermi level, which can make an insulator a metal. A partly filled 4f shell has several states in r²SCAN, and a calculation can end in one that is up to 0.1 eV per atom above the lowest.", "r²SCAN+rVV10 can give a metal moments that are too large, or that the real one lacks, and can choose the wrong order."], "caution": "The crystal's structure or ground state is in some doubt; see the notes after the results.", "values": {"mean_charges_e": {"Li": 0.85, "Ce": 1.45, "Bi": -1.15}, "charges_of_unlike_sites_e": {"Bi1": -0.51, "Bi2": -1.79}, "mean_basin_volumes_Å3": {"Li": 3.8, "Ce": 24.0, "Bi": 40.9}}, "structure": {"origin_choice": 2, "cell": {"a": 4.495, "c": 10.848}, "sites": [["Li", "2a", 0.75, 0.25, 0], ["Ce", "2c", 0.25, 0.25, 0.2585], ["Bi", "2b", 0.75, 0.25, 0.5], ["Bi", "2c", 0.25, 0.25, 0.8376]], "relaxed_in": "r²SCAN+rVV10", "starting_structure": "a calculated one from the Open Quantum Materials Database"}, "ground_state": {"method": "r²SCAN+rVV10", "program": "our DFT code", "energy_above_hull_meV_per_atom": 0, "magnetic_order": "antiferromagnetic", "kind_of_order_is_decided_in_this_method": false}, "notes_on_the_results": {"notes": ["The remaining notes are on the crystal's structure and ground state.", "The magnetic order is undecided, since the states that were compared may fill their orbitals differently.", "Spin–orbit coupling takes the ground state's density of states at the Fermi level from 0.46 to 0.24 per eV per atom."]}, "run_times": {"this_property": ["Our DFT code, r²SCAN+rVV10 single point with Bader charges (16 atoms, 192 k-points, spin-polarised): 5.3 min on 16 vCPUs (Intel Xeon)."]}}